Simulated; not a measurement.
{"formula": "LiTc2Br8", "space_group": "P1", "property": "orbital make-up of the electronic states", "method": {"name": "r²SCAN+rVV10, with Löwdin's projections of the states", "program": "our DFT code", "known_error": "In our tests on 61 crystals, our DFT code and VASP agreed within 0.05 eV on a centre and 1 point on a share nine times in ten, but another choice of orbitals often changes a share by 10 to 60% of itself, and typically moves a centre by 0.1 eV, or by 0.3 for an early metal's d and 0.7 for a metal's p."}, "notes": ["Our DFT code projects the states on free atoms' orbitals, made orthogonal by Löwdin's method, and our own script averages over energy, so counts and shares are approximate.", "A shell's centre is the mean energy of the middle 80% of its filled states, over all its element's atoms, and its marks are the means around their 10% and 90% points. Its count includes its share of the bonds, so a formally empty shell has one too.", "Energies are from the valence-band top, and states are counted down to −12 eV, or −17 for Br 4p. A shell may have gaps between its marks, so its centre is a mean and needn't be a level. Weight in a distant band can pull a mark far out, and the centre too.", "The shares of the highest filled and the lowest empty state are means over any states that are degenerate with them. Those within 0.3 eV can differ, since a flatter band nearby can outweigh that state.", "The rest of the states lies in shells that aren't named, such as most elements' outer s, or in no orbital, as between the atoms. Most metals' empty p shells aren't projected on, so their neighbours' counts and shares take in part of that weight.", "These states are calculated without spin–orbit coupling, which would split Br 4p.", "The remaining notes are on the crystal's structure and ground state.", "Without a U, the gap in r²SCAN+rVV10 of a compound with moments on an open d shell can be several times too narrow.", "r²SCAN+rVV10 can choose the wrong magnetic order, or give one to a crystal that really has none."], "caution": "The crystal's structure or ground state is in some doubt; see the notes after the results.", "structure": {"cell": {"a": 6.288, "b": 6.548, "c": 7.566, "alpha": 107.43, "beta": 89.35, "gamma": 99.48}, "sites": [["Li", "1a", 0, 0, 0], ["Tc", "1a", -0.0352, 0.9936, 0.4679], ["Tc", "1a", 0.4978, 1.0022, 0.7138], ["Br", "1a", 0.1152, 0.7687, 0.6547], ["Br", "1a", 0.0873, 0.747, 0.1789], ["Br", "1a", 0.3714, 0.2444, 1.0044], ["Br", "1a", 0.3492, 0.221, 0.5259], ["Br", "1a", 0.6034, 0.7669, 0.8842], ["Br", "1a", 0.6073, 0.7482, 0.4097], ["Br", "1a", 0.8572, 0.2505, 0.7743], ["Br", "1a", 0.8634, 0.2358, 0.3039]], "relaxed_in": "r²SCAN+rVV10", "starting_structure": "a calculated one from the Alexandria database"}, "values": {"filled_shells": {"Tc 4d": {"electrons_per_atom": 5.5, "centre_eV": -3.19, "lower_mark_eV": -5.2, "upper_mark_eV": -0.7}, "Br 4p": {"electrons_per_atom": 5.3, "centre_eV": -3.23, "lower_mark_eV": -5.2, "upper_mark_eV": -1.4}}, "shares_within_0.3_eV_of_the_valence_band_top_percent": {"Tc 4d": 72, "Br 4p": 25, "the rest": 2}, "shares_within_0.3_eV_of_the_conduction_band_bottom_percent": {"Tc 4d": 79, "Br 4p": 18, "the rest": 3}, "shares_of_the_highest_filled_state_percent": {"Tc 4d": 73, "Br 4p": 25, "the rest": 2}, "shares_of_the_lowest_empty_state_percent": {"Tc 4d": 75, "Br 4p": 21, "the rest": 4}}, "ground_state": {"method": "r²SCAN+rVV10", "program": "our DFT code", "energy_above_hull_meV_per_atom": 20, "magnetic_order": "antiferromagnetic"}, "notes_on_the_results": {"notes": ["The remaining notes are on the crystal's structure and ground state.", "The crystal's relaxation moved far from the starting structure."]}, "run_times": {"this_property": ["Our DFT code, r²SCAN+rVV10 single point with density of states (22 atoms, 75 k-points, 324-point k-mesh for the density of states, spin-polarised): 11 min on 16 vCPUs (Intel Xeon)."]}}